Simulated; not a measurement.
{"formula": "La2ZnTi3O10", "space_group": "I-4m2", "property": "effective masses", "method": {"name": "r²SCAN without spin–orbit coupling or phonons, as the bare bands' conductivity masses, averaged over each edge's carriers at 300 K", "program": "The DFT code and BoltzTraP2 26.3.1", "known_error": "In our tests against HSE06 with spin–orbit coupling, r²SCAN's mean masses were 8% off for the electrons of 12 semiconductors and 13% off for the holes of nine, which were mostly too light."}, "notes": ["A carrier's mass is the harmonic mean over directions.", "The distance to the next band is the least at one k-point, among the states within 0.1 eV of the edge.", "Values are capped at 50 mₑ. A heavier mass is only rough, and the interpolation's noise can make it far too light.", "Coordinates of k are in the reciprocal axes of the conventional cell.", "The remaining notes are on the crystal's structure and ground state.", "The gap in r²SCAN is typically 20 to 30% too narrow, by our tests."], "caution": "Some of these results are doubtful; see the notes after them.", "values": {"electron_mass_mₑ": 0.65, "electron_masses_by_direction_mₑ": {"in the ab plane": 0.44, "along c": "over 50"}, "electron_density_of_states_mass_mₑ": 1.2, "effective_density_of_conduction_states_at_300_K_per_cm3": 3.4e+19, "conduction_bottom_at": "Γ", "distance_to_the_next_conduction_band_eV": 0.2, "hole_mass_mₑ": 2.5, "hole_masses_by_direction_mₑ": {"in the ab plane": 1.8, "along c": 9.6}, "hole_density_of_states_mass_mₑ": 4.4, "effective_density_of_valence_states_at_300_K_per_cm3": 2.3e+20, "valence_top_at": "zone-boundary point k = (0.5, 0.5, 0.5)", "distance_to_the_next_valence_band_eV": 0.0}, "structure": {"cell": {"a": 3.822, "c": 26.933}, "sites": [["La", "4e", 0, 0, 0.4196], ["Zn", "2c", 0, 0.5, 0.25], ["Ti", "2a", 0, 0, 0], ["Ti", "4e", 0, 0, 0.1574], ["O", "4e", 0, 0, 0.0719], ["O", "4e", 0, 0, 0.2236], ["O", "4f", 0, 0.5, 0.0008], ["O", "4f", 0, 0.5, 0.1435], ["O", "4f", 0, 0.5, 0.6401]], "relaxed_in": "r²SCAN", "starting_structure": "a calculated one from the Materials Project"}, "ground_state": {"method": "r²SCAN", "program": "dft", "energy_above_hull_meV_per_atom": 45, "magnetic_order": "none"}, "notes_on_the_results": {"notes": ["Electrons, whose edge lies at Γ: 0.44 mₑ in the ab plane and over 100000 along c, with a harmonic mean of 0.65. Their density-of-states mass, with all bands and valleys, is 1.23 mₑ. At the edge's own wavevector, the next band lies 0.24 eV higher. Among the states within 0.1 eV of the edge, that vertical distance falls to about 0.20 eV.", "HSE06 puts the valence top at zone-boundary point k = (0.5, 0.5, 0), so the holes' masses may differ from these."]}, "run_times": {"this_property": ["r²SCAN single point with band energies, 2 runs (16 atoms, 49 k-points): 8 s (bands at 2 k-points) and 19 s (bands at 35 k-points) on 4 vCPUs (AMD EPYC).", "r²SCAN single point with band energies, 5 runs (16 atoms, 49 k-points): from 14 s (bands at 86 k-points) to 44 s (bands at 320 k-points) on 16 vCPUs (AMD EPYC), summing to 2.0 min.", "BoltzTraP2, band interpolation and Boltzmann transport (16 atoms, 9 bands, 529 irreducible k-points): 17 s on 4 vCPUs (AMD EPYC).", "Together these used 36 vCPU-minutes."]}}